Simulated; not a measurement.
{"formula": "Ta3Rh5", "space_group": "Cmmm", "property": "plasma frequency and Fermi velocity", "method": {"name": "r²SCAN", "program": "The DFT code and BoltzTraP2 26.3.1", "known_error": "In our tests on 28 metals, its plasma frequencies missed the measured ones by 13% in the median and were mostly too high, most of all in the magnets Fe and FeSn, at 1.7 and 2.6 times the measured."}, "notes": ["BoltzTraP2 interpolated the bands from 1863 irreducible k-points. The sums over the Fermi surface are at 300 K, without spin–orbit coupling. The plasma frequency is Drude's, unscreened. All electrons are taken to have one mean free path λ, which isn't calculated. Correlations that make electrons heavier are left out."], "caution": "The crystal's structure or ground state is in some doubt; see the notes after the results.", "values": {"plasma_frequency_eV": 4.12, "rms_fermi_velocity_1e5_m_per_s": 3.89, "resistivity_times_mean_free_path_1e-16_ohm_m2": 12.3, "lowest_plasma_frequency_eV": 3.48, "highest_plasma_frequency_eV": 4.49, "resistivity_times_mean_free_path_along_best_axis_1e-16_ohm_m2": 10.3, "resistivity_times_mean_free_path_along_worst_axis_1e-16_ohm_m2": 18.2}, "structure": {"cell": {"a": 7.558, "b": 8.124, "c": 3.96}, "sites": [["Ta", "2a", 0, 0, 0], ["Ta", "4j", 0, 0.2833, 0.5], ["Rh", "2b", 0.5, 0, 0], ["Rh", "4e", 0.25, 0.25, 0], ["Rh", "4h", 0.2305, 0, 0.5]], "relaxed_in": "r²SCAN", "starting_structure": "a calculated one from the Alexandria database"}, "ground_state": {"method": "r²SCAN", "program": "dft", "energy_above_hull_meV_per_atom": 39, "magnetic_order": "none"}, "notes_on_the_results": {"notes": ["The plasma frequency is 4.49 eV along c, 4.33 along b and 3.48 along a, with a root mean square of 4.12.", "The resistivity times λ is 10.3 × 10⁻¹⁶ Ω m² along c, 10.9 along b and 18.2 along a, with a harmonic mean of 12.3.", "The remaining notes are on the crystal's structure and ground state.", "Learned potentials relaxed some other structures of this formula and put them higher, and DFT didn't calculate them, so one may still be lower."]}, "run_times": {"this_property": ["r²SCAN single point with band energies (8 atoms, 360 k-points, bands at 112 k-points): 14 s on 4 vCPUs (AMD EPYC).", "r²SCAN single point with band energies, 7 runs (8 atoms, 360 k-points): from 9 s (bands at 320 k-points) to 21 s (bands at 931 k-points) on 16 vCPUs (AMD EPYC), summing to 92 s.", "BoltzTraP2, band interpolation and Boltzmann transport, 4 runs (8 atoms, 7 bands): from 4 s (112 irreducible k-points) to 23 s (1,863 irreducible k-points) on 4 vCPUs (AMD EPYC), summing to 38 s.", "Together these used 28 vCPU-minutes."]}}